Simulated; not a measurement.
{"formula": "Hg2NBr", "space_group": "P6_3/mmc", "property": "band gap", "method": {"name": "HSE06, without phonons or spin–orbit coupling, but for the values that name the coupling", "program": "dft", "known_error": "In our tests on 150 semiconductors to which it gave 1 to 4 eV, HSE06 missed the measured gap by 0.3 eV on average, and was up to about 1 eV too narrow in ionic ones."}, "notes": ["The change that spin–orbit coupling makes to the gap is from HSE06 made self-consistent with it."], "structure": {"cell": {"a": 6.634, "c": 11.256}, "sites": [["Hg", "2c", "1/3", "2/3", 0.25], ["Hg", "6g", 0.5, 0, 0], ["N", "4f", "1/3", "2/3", 0.0692], ["Br", "2a", 0, 0, 0], ["Br", "2d", "1/3", "2/3", 0.75]], "relaxed_in": "r²SCAN+rVV10", "starting_structure": "a measured one from the Crystallography Open Database"}, "values": {"band_gap_eV": 2.15, "gap_type": "indirect", "valence_top_at": "M", "conduction_bottom_at": "Γ", "least_direct_gap_eV": 2.47, "least_direct_gap_at": "Γ", "band_gap_with_spin_orbit_eV": 2.11, "least_direct_gap_with_spin_orbit_eV": 2.39}, "ground_state": {"method": "r²SCAN+rVV10", "program": "dft", "energy_above_hull_meV_per_atom": 391, "band_gap_eV": 1.33, "band_gap_with_spin_orbit_eV": 1.3, "magnetic_order": "none"}, "run_times": {"this_property": ["HSE06 single point with band energies, 2 runs (16 atoms): 12 s (18 k-points, bands at 1 k-point) and 55 s (48 k-points, bands at 3 k-points) on 16 vCPUs.", "HSE06+SOC single point with band energies (16 atoms, 18 k-points, bands at 1 k-point): 2.0 min on 32 vCPUs (Intel Xeon).", "Together these used 81 vCPU-minutes."]}}